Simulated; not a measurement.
{"formula": "Sc6C2NS3", "space_group": "C2/m", "property": "surface energy and work function", "of": {"face": "(1 3 1)", "termination": "3 Sc, with C2NS3 at 0.14 Å beneath it as cut"}, "method": {"name": "r²SCAN on a slab", "program": "dft", "known_error": "In our r²SCAN tests, work functions were 0.2 eV too low on average and up to 0.7 (37 faces of 16 crystals), and five elements' mean surface energies within 21% of measurement; compounds' are untested."}, "notes": ["The surface stress is rough: in our test on one face of a metal, it went from 0.8 to 1.9 N/m with the mesh and the thickness.", "The cut breaks 24.8 Sc–Sc (3.13 to 3.42 Å), 8.3 Sc–S (2.62 Å), 5.5 Sc–C (2.32 Å) and 2.8 Sc–N (2.32 Å) bonds per nm², for the two new faces together.", "The slab is bare and stoichiometric. A learned potential (PET-OMat) chose its cut and starting positions, from which r²SCAN relaxed it. A reconstruction may have been missed, and no other thickness was tried."], "values": {"surface_energy_J_per_m2": 0.96, "work_function_eV": 3.11, "tensile_surface_stress_averaged_over_directions_N_per_m": 2.4, "outer_atoms_move_out_from_slab_middle_A": {"Sc": -0.15}}, "structure": {"cell": {"a": 5.931, "b": 10.272, "c": 6.187, "beta": 108.62}, "sites": [["Sc", "4i", 0.2643, 0, 0.7926], ["Sc", "8j", 0.2356, 0.1667, 0.2071], ["C", "4g", 0, 0.3332, 0], ["N", "2a", 0, 0, 0], ["S", "2d", 0, 0.5, 0.5], ["S", "4h", 0, 0.1667, 0.5]], "relaxed_in": "r²SCAN", "starting_structure": "a calculated one from the Alexandria database", "slab": {"atoms": 60, "thickness_A": 12.3, "surface_cell": {"a": 7.86, "b": 9.84, "gamma": 69.9}}}, "ground_state": {"method": "r²SCAN", "program": "dft", "energy_above_hull_meV_per_atom": 4, "magnetic_order": "none"}, "run_times": {"this_property": ["The learned potential PET-OMat, first guess at the structure, which DFT may not use (12 atoms): 13 s on 4 vCPUs (AMD EPYC).", "The learned potential PET-OMat, screening and relaxations of candidate slabs, 3 runs (at most 112 atoms): from 25 s (1 face) to 5.6 min (17 faces) on 16 vCPUs (AMD EPYC), summing to 7.3 min.", "r²SCAN relaxation in a fixed cell, 3 runs (cell with vacuum): from 37 s (60 atoms, 20 k-points, 6 steps) to 90 s (60 atoms, 24 k-points, 6 steps) on 16 vCPUs, summing to 3.3 min.", "r²SCAN single point, 6 runs: from 20 s (12 atoms, 1,296 k-points) to 93 s (60 atoms, 48 k-points, cell with vacuum) on 16 vCPUs, summing to 5.2 min.", "Together these used 4.2 vCPU-hours.", "These runs were for 3 cuts of its faces together."]}}